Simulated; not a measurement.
{"property": "capture of carriers at a defect's level", "host": "α-quartz SiO₂", "formula": "SiO2", "space_group": "P3_221", "defect": "Ge on a site of Si next to a vacancy of Si", "symbol": "Ge_Si–v_Si", "level": "(0/-1)", "series": ["Capture at the levels of Ge_Si–v_Si in α-quartz SiO₂", "Capture at the (0/-1) level of Ge_Si in α-quartz SiO₂, alone and with a neighbouring defect", "Capture at the (0/-1) level of v_Si in α-quartz SiO₂, alone and with a neighbouring defect"], "method": "Every value is calculated by DFT, and not measured, in our plane-wave PAW DFT code. Each is under its method's name: the screened hybrid HSE06; DD-r²SCAN, which is r²SCAN with a share of 1/ε∞ = 0.417 of unscreened exact exchange; the middle-range hybrid HISS; or plain r²SCAN, whose gap is too narrow. The cell has 144 sites, on r²SCAN's lattice, with one mean-value k-point and smooth cutoffs centred on 510 eV (HSE06 and HISS) and 540 eV (DD-r²SCAN and r²SCAN). Each charge's start came from a search of many sites, shapes and spins in r²SCAN and HSE06, on an earlier build. HSE06 relaxed those starts. To find two states that a downhill path joins, one charge's structure is then given the other charge and relaxed. Each method relaxed both states at those spins, and followed each along the line through the minima, with closed shells kept unpolarised. Lower electronic states were searched for at both minima's structures, and not at the other points. The points take a looser SCF tolerance than the default, which moved a test's energy by under 0.2 meV. Where the carrier leaves its orbital on the defect, the difference of the two curves is extended as a straight line. Levels have Kumagai and Oba's correction (Phys. Rev. B 89, 195205), and count from that method's own band edges. The ions beyond the cell are added, as a second vibration that a point charge displaces, to the relaxation energies, Huang–Rhys factors, light, barriers and cross-sections. Cross-sections follow Alkauskas, Yan and Van de Walle (Phys. Rev. B 90, 075202), on each method's anharmonic curves. All take HSE06's electron–phonon coupling with the bands within 26 meV of the edge, uncorrected for the cell's charge, and a point charge's Sommerfeld factor at HSE06's harmonic mean mass. That analysis is by our own code. There is no spin–orbit coupling, dispersion term, vibrational entropy or narrowing of the gap by vibrations.", "lab_check": {"result": "This kind missed most of the marks that were set before it was compared with measurements. Only its levels passed. The figures are HSE06's, mostly for Si, Ge and GaN, and no gate oxide or silicon nitride was checked.", "levels": "Passed in HSE06 and DD-r²SCAN, and missed in the other two. 55 of 57 were found, and missed by 0.13 eV on average (10% of the gap), and by up to 0.67. DD-r²SCAN's missed by 0.13, HISS's by 0.18 and r²SCAN's by 0.28. Differences within a host missed by 0.14 eV, which is 90% of their mean size, though those over 0.2 eV had the right sign in 93% of pairs. The only three in oxides (Ga₂O₃ and ZnO) were all about 0.4 eV too shallow (34 to 71% of their depth). HSE06's gaps of GaN and AlN are 8% too narrow, and the other hybrids' 5 to 16% too wide. Oxides' gaps may be further off.", "relaxation_energies": "Missed. 20 were too large by 0.17 eV on average (53% of the measured mean), as an offset and not a factor, and the other hybrids' were larger still. In GaN about 0.07 eV of that comes from how the measured ones are defined. Changes within a host were good to 28%, and those over 0.1 eV had the right sign in 96% of pairs. Ten phonon energies were 37% too low, largely as they leave out the ions beyond the cell.", "light": "Missed. All 16 energies were too low, by 0.45 eV on average (17%; DD-r²SCAN's missed by 12% and HISS's by 11%) and by up to 1.3 in ZnO, though changes over 0.2 eV within a host all had the right sign. Ten widths in GaN were within 11% on average, but their order was unreliable.", "cross_sections": "Missed badly. 30 of 44 got a value. The 16 that release under three times their relaxation energy were off by a median factor of 10, and by up to 10⁵. The other 14 were off by a median factor of about 6,000, and by up to 10¹⁰ or more, nearly all too low, as were all 7 at attractive centres.", "barriers": "Missed. The cross-sections' own had a value for only 11, which missed by 0.02 eV on average, or as much as their size. Of the 16 classical barriers on the curves, 8 were under 0.1 eV, and the rest were 0.12 to 2.3 eV. So a high barrier or a small cross-section here doesn't show that the real capture is slow."}, "known_error": "A random sample, of 69 levels of 25 defects, was repeated in HSE06 in a cell about twice as large, at one k-point. In gaps over 2 eV the levels moved by 0.3% of the gap on average, the relaxation energies by 1.5% of their mean and the barriers by 5% of theirs. In narrower gaps those were 1.3%, 7% and 27%, the last mostly in a few cases. Cross-sections typically moved under twofold, but at worst by over 10⁵ (in Ge). By the later, fuller set of those repeats, about one in nine distances between the minima, and one in seven Huang–Rhys factors, moved by 10% or more. Searching 26 crossings in all coordinates changed their barriers by about 20% of their mean, and lowered 5 by over 0.1 eV. In a small cell, VASP's HSE06 repeated 172 sums of the two relaxation energies to 0.3% of their mean in the wider gaps, and to 0.5% in the narrower. In one more it ended in another electronic state, and was 55% higher. A barrier that rests on an extended curve is rough. Searching 61 defects again, with three times the random moves, found a lower state at 7 of their 183 stable charges (4%).", "definitions": "Q is the mass-weighted distance along the straight line from the higher charge's minimum (x = 0) to the lower's (x = 1). A charge's relaxation energy is its energy at the other's structure above its own minimum. Its phonon energy is from the cell's curvature along Q about that minimum, and its Huang–Rhys factor counts the phonons in its relaxation. A barrier on the curves is the least classical energy at which the two states meet, with the carrier at its band's edge. Tunnelling or a crossing off the line can make a real activation energy far lower, and a repulsive centre's field adds to it. Marcus's is (released − λ)²/4λ, for the mean relaxation energy λ, where the two are within twofold. A capture is inverted if it releases more than the final charge's relaxation energy. Light's energies are vertical ones, between the level and that band's edge. They're given where they lie in the gap and both charges keep the carrier on the defect, and don't show that it glows. A width is at half height, for a Gaussian. It takes one vibration along the line for all those in the cell, and so is narrower than they would give wherever soft and stiff ones both take part. A cross-section is for direct capture by many phonons alone, into one final structure, and is the coefficient over √(3kT/m), with the density-of-states mass. It leaves out capture through excited or hydrogen-like states, other vibrations, Auger capture and light, so a real one can be far larger. The carrier is taken to be in its band, though many oxides trap holes by themselves. A host's atom between the sites, with an empty site beside it, has sometimes just swung aside by about 1 Å, with its bonds whole. A small v is a vacancy.", "notes_with_values_in_HSE06_unless_they_name_another_method": ["Some of these results are doubtful; see the notes after them."], "band_gap_eV": {"HSE06": 7.82, "DD-r²SCAN": 10.58, "HISS": 8.97, "r²SCAN": 6.61}, "level_above_valence_band_eV": {"HSE06": 3.53, "DD-r²SCAN": 5.11, "HISS": 4.21, "r²SCAN": 2.45}, "distance_between_the_minima_u½Å": {"HSE06": 16.26, "DD-r²SCAN": 16.39, "HISS": 16.41, "r²SCAN": 15.72}, "longest_move_of_an_atom_Å": {"HSE06": 1.42, "DD-r²SCAN": 1.48, "HISS": 1.47, "r²SCAN": 1.33}, "part_of_each_relaxation_energy_from_ions_beyond_the_cell_eV": 0.33, "states": [{"charge": 0, "net_spin_μB": 0, "structure_in_HSE06": "One O lies between the sites, with 2 O at 1.41 to 1.42 Å. One O lies between the sites, with 1 Si at 1.66 Å and 1 Ge at 1.81 Å. One Ge lies 0.67 Å from a 4-fold site of Si, with 4 O at 1.70 to 1.81 Å. A 2-fold site of O is empty, 1.73 Å from the O, 1.87 Å from the O and 1.56 Å from the Ge. A 4-fold site of Si is empty, 1.24 Å from the O, 1.66 Å from the O and 2.74 Å from the Ge. A 2-fold site of O is empty, 2.85 Å from the O, 1.16 Å from the O and 2.95 Å from the Ge.", "relaxation_energy_eV": {"HSE06": 3.48, "DD-r²SCAN": 4.48, "HISS": 4.2, "r²SCAN": 2.41}, "phonon_energy_meV": {"HSE06": 23, "DD-r²SCAN": 25, "HISS": 25, "r²SCAN": 20}, "Huang_Rhys_factor": {"HSE06": 140.0, "DD-r²SCAN": 170.0, "HISS": 160.0, "r²SCAN": 100.0}}, {"charge": -1, "net_spin_μB": 1, "structure_in_HSE06": "One O lies between the sites, with 1 Si at 1.60 Å and 1 Ge at 1.93 Å. One O lies between the sites, with 1 O at 1.31 Å. One O lies between the sites, with 2 Si at 1.62 to 1.65 Å. One Ge lies 0.86 Å from a 2-fold site of O, with 5 O at 1.77 to 1.93 Å. A 4-fold site of Si is empty, 2.72 Å from the O, 3.00 Å from the O and 5.49 Å from the O. A 2-fold site of O is empty, 1.60 Å from the O, 2.91 Å from the O and 1.58 Å from the O. A 2-fold site of O is empty, 3.73 Å from the O, 4.92 Å from the O and 1.10 Å from the O. A 4-fold site of Si is empty, 1.67 Å from the O, 1.68 Å from the O and 3.03 Å from the O.", "relaxation_energy_eV": {"HSE06": 3.85, "DD-r²SCAN": 4.41, "HISS": 4.31, "r²SCAN": 3.7}, "phonon_energy_meV": {"HSE06": 27, "DD-r²SCAN": 28, "HISS": 28, "r²SCAN": 26}, "Huang_Rhys_factor": {"HSE06": 130.0, "DD-r²SCAN": 150.0, "HISS": 140.0, "r²SCAN": 130.0}}], "electron_capture": {"reaction": "Ge_Si–v_Si(0) + e⁻ → Ge_Si–v_Si(-1)", "centre": "neutral", "energy_released_eV": {"HSE06": 4.29, "DD-r²SCAN": 5.47, "HISS": 4.76, "r²SCAN": 4.15}, "barrier_rests_on_an_extended_curve_in": "DD-r²SCAN and HISS", "barrier_on_the_curves_eV": {"DD-r²SCAN": 0.02}, "Marcus's_barrier_eV": {"HSE06": 0.03, "DD-r²SCAN": 0.06, "HISS": 0.01, "r²SCAN": 0.1}, "emitted_light_eV": {"HSE06": 0.44, "DD-r²SCAN": 1.06, "HISS": 0.45, "r²SCAN": 0.45}, "absorbed_light_that_frees_the_carrier_eV": {"HSE06": 7.78, "DD-r²SCAN": 9.95, "HISS": 8.96, "r²SCAN": 6.56}, "doubts_on_the_cross_section": "In HSE06, DD-r²SCAN, HISS and r²SCAN the curves cross close to the minimum at which the coupling was taken, where a coupling that is linear in the move vanishes, so the cross-section may be off tenfold or more, mostly by being too small.", "direct_multiphonon_cross_section_at_300_K_cm²": {"HSE06": 8e-17, "DD-r²SCAN": 1.6e-16, "HISS": 4.5e-17, "r²SCAN": 1.1e-16}, "its_range_among_the_hybrids_in_decades": 0.6, "in_HSE06": {"coupling_eV_per_u½Å": 0.038, "coupling_taken_at": "Ge_Si–v_Si(0)", "Sommerfeld_factor_at_300_K": 1.0, "coefficient_at_300_K_cm³_per_s": 1.3e-09, "cross_section_cm²": {"150 K": 6.4e-17, "450 K": 1.1e-16}, "its_activation_energy_near_300_K_eV": 0.01}}, "hole_capture": {"reaction": "Ge_Si–v_Si(-1) + h⁺ → Ge_Si–v_Si(0)", "centre": "attractive", "energy_released_eV": {"HSE06": 3.53, "DD-r²SCAN": 5.11, "HISS": 4.21, "r²SCAN": 2.45}, "barrier_on_the_curves_eV": {"HSE06": 0.0, "HISS": 0.0, "r²SCAN": 0.0}, "Marcus's_barrier_eV": {"HSE06": 0.0, "DD-r²SCAN": 0.02, "HISS": 0.0, "r²SCAN": 0.03}, "emitted_light_eV": {"DD-r²SCAN": 0.63}, "absorbed_light_that_frees_the_carrier_eV": {"HSE06": 7.38, "DD-r²SCAN": 9.52, "HISS": 8.53, "r²SCAN": 6.16}, "no_cross_section": "No usable electron–phonon coupling was obtained."}, "agreement_between_methods": {"the_level_lies": {"in the gap's lower half": "HSE06, DD-r²SCAN, HISS and r²SCAN"}, "the_lower_barrier_on_the_curves_is": {"the hole's": "HSE06, HISS and r²SCAN", "the electron's": "DD-r²SCAN"}, "the_electron's_capture_is": {"inverted": "HSE06, DD-r²SCAN, HISS and r²SCAN"}, "the_hole's_capture_is": {"inverted": "HSE06, DD-r²SCAN, HISS and r²SCAN"}, "range_of_λ_among_the_hybrids_as_percent_of_its_mean": 19}, "atoms_in_HSE06": {"orbital_that_takes_the_carrier": "By Löwdin's projections at x = 0.5 and one k-point, which can make like atoms differ, it has 45% on O1 (mostly p), 32% on O4 (mostly p) and 16% on O3 (mostly p), and 0% on the half of the atoms that is furthest from the defect.", "bonds_and_near_distances_that_change_most_Å_from_0_to_-1": ["O4–Ge1 3.639 → 1.930", "O4–O1 1.422 → 2.571", "O4–O3 2.273 → 3.053", "O4–O2 2.871 → 2.573", "O5–Ge1 1.701 → 1.841", "O7–Ge1 1.802 → 1.925", "O1–O3 1.410 → 1.315", "O4–Si2 1.676 → 1.604", "O3–O2 2.799 → 2.763"], "columns": "atom | place at x = 0, in Å from the defect's middle | move to x = 1, in Å | moments at x = 0 and 1, in μB | Bader charges likewise", "nearest_atoms": ["O1 | -1.70 0.47 -0.04 | 0.18 -1.23 0.69 | 0.00 0.65 | -0.04 -0.18", "O2 | 0.96 -0.08 0.34 | 0.10 0.35 0.20 | 0.00 0.00 | -1.46 -1.52", "Ge1 | 0.84 -1.32 -0.97 | -0.49 0.54 0.13 | 0.00 0.00 | 2.62 2.69", "O3 | -1.58 0.46 1.37 | 0.10 -0.34 0.26 | 0.00 0.28 | -0.82 -0.66", "O4 | -1.13 1.70 -0.48 | 0.42 -0.92 -0.77 | 0.00 0.02 | -0.82 -1.53", "Si1 | 1.85 0.02 1.75 | 0.03 0.16 0.17 | 0.00 0.00 | 3.33 3.33", "O5 | 1.85 -2.48 -0.24 | -0.72 0.23 0.18 | 0.00 0.00 | -1.51 -1.55", "O6 | 1.64 -0.81 -2.40 | -0.06 0.16 0.30 | 0.00 0.00 | -1.49 -1.51", "O7 | -0.47 -2.26 -1.79 | -0.19 0.24 -0.14 | 0.00 0.00 | -1.48 -1.52", "O8 | 1.91 1.39 2.70 | -0.07 0.12 0.22 | 0.00 0.00 | -1.66 -1.67", "Si2 | -2.11 2.57 -1.53 | 0.51 -0.49 -0.03 | 0.00 0.00 | 3.33 3.33", "O9 | -3.08 3.58 -0.73 | 0.77 -0.64 0.39 | 0.00 0.00 | -1.67 -1.67"]}, "curves_in_HSE06": {"columns": "x | Q in u½Å | the cell's energy in eV above its own minimum, of Ge_Si–v_Si(0) | of Ge_Si–v_Si(-1). Brackets mark a point that the curve leaves out, as one charge's electrons are changing their state there or before it, and a dash one that wasn't obtained.", "points": ["-0.35 | -5.70 | 2.576 | (6.279)", "-0.26 | -4.21 | 1.397 | (5.293)", "-0.17 | -2.83 | 0.614 | 4.470", "-0.10 | -1.61 | 0.189 | 3.917", "0.00 | 0.00 | 0.000 | 3.514", "0.10 | 1.63 | 0.154 | 3.368", "0.20 | 3.25 | 0.526 | 3.120", "0.30 | 4.88 | 0.995 | 2.636", "0.40 | 6.50 | 1.473 | 2.180", "0.50 | 8.13 | 1.908 | 1.791", "0.60 | 9.76 | 2.274 | 1.403", "0.70 | 11.38 | 2.564 | 0.983", "0.80 | 13.01 | 2.792 | 0.547", "0.90 | 14.64 | 2.972 | 0.171", "1.00 | 16.26 | 3.152 | 0.000", "1.10 | 17.82 | 3.538 | 0.239", "1.15 | 18.67 | 3.948 | 0.630", "1.21 | 19.68 | 4.740 | 1.436", "1.27 | 20.66 | 5.906 | 2.637"]}, "host_crystal": {"primitive_cell_Å": ["4.9192 0.0000 0.0000", "-2.4596 4.2602 0.0000", "0.0000 0.0000 5.4160"], "supercell_matrix": [[-2, 1, 0], [-2, -3, 0], [2, 1, 2]], "nearest_image_Å": 13, "means_over_directions_in_r²SCAN": {"optical_permittivity": 2.4, "static_permittivity": 4.5, "mean_longitudinal_optical_phonon_meV": 124}, "masses_of_one_band_and_valley_in_HSE06": {"electron": {"density_of_states": 0.49, "harmonic_mean": 0.49}, "hole": {"density_of_states": 4.2, "harmonic_mean": 3.0}}}, "notes_on_the_results": {"notes_with_values_in_HSE06_unless_they_name_another_method": ["At the other charge's structure Ge_Si–v_Si(0) has a lower electronic state than the one whose values are given: by 0.82 eV in HSE06 (net spin 2 μB), 1.29 eV in DD-r²SCAN (net spin 0 μB), 1.00 eV in HISS (net spin 2 μB) and 0.52 eV in r²SCAN (net spin 2 μB).", "In HSE06 and r²SCAN the carrier moves to other atoms on the way to the conduction band, and the curves follow it. Its first orbital might give a lower barrier.", "In HSE06, DD-r²SCAN, HISS and r²SCAN an atom moves by over 0.6 Å, so one straight vibration describes the change only roughly.", "In DD-r²SCAN and HISS the carrier changes its orbital on the defect between the minima. The curves keep to one orbital, so barriers beyond that change are less sure.", "A level that involves a strongly relaxed state can depend on the cell. "]}, "run_times": ["HSE06 relaxation and search for lower electronic states in our DFT code, 3 runs (143 atoms): 20 to 39 s each on one H100.", "HSE06 in our DFT code: both charges' relaxations, the points of both curves, and the searches for lower electronic states (143 atoms): 266 s on one H100.", "HSE06 relaxation of the perfect supercell, and band edges in the primitive cell, in our DFT code (144 atoms): 15 s on one H200.", "HSE06 electron–phonon couplings with the band edges in our DFT code (143 atoms): 53 s on one H100.", "DD-r²SCAN in our DFT code: both charges' relaxations, the points of both curves, and the searches for lower electronic states (143 atoms): 348 s on one H100.", "DD-r²SCAN relaxation of the perfect supercell, and band edges in the primitive cell, in our DFT code (144 atoms): 14 s on one H200.", "HISS in our DFT code: both charges' relaxations, the points of both curves, and the searches for lower electronic states (143 atoms): 298 s on one H100.", "HISS relaxation of the perfect supercell, and band edges in the primitive cell, in our DFT code (144 atoms): 24 s on one H200.", "r²SCAN in our DFT code: both charges' relaxations, the points of both curves, and the searches for lower electronic states (143 atoms): 778 s on 32 vCPUs (AMD EPYC 9755).", "r²SCAN relaxation of the perfect supercell, and band edges in the primitive cell, in our DFT code (144 atoms): 10 s on 32 vCPUs (AMD EPYC)."]}